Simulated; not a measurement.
{"formula": "NbMoCo", "space_group": "Fddd", "property": "plasma frequency and Fermi velocity", "method": {"name": "r²SCAN", "program": "The DFT code and BoltzTraP2 26.3.1", "known_error": "In our tests on 28 metals, its plasma frequencies missed the measured ones by 13% in the median and were mostly too high, most of all in the magnets Fe and FeSn, at 1.7 and 2.6 times the measured."}, "notes": ["BoltzTraP2 interpolated the bands from 3780 irreducible k-points. The sums over the Fermi surface are at 300 K, without spin–orbit coupling. The plasma frequency is Drude's, unscreened. All electrons are taken to have one mean free path λ, which isn't calculated. Correlations that make electrons heavier are left out.", "The remaining notes are on the crystal's structure and ground state.", "r²SCAN puts the magnetic metals Cr, Fe and Co too low in energy beside many of their compounds, so one that has been made can seem unstable, most of all where that element is among its competing phases."], "structure": {"origin_choice": 2, "cell": {"a": 4.866, "b": 8.4, "c": 17.154}, "sites": [["Nb", "16g", 0.125, 0.125, 0.0451], ["Mo", "16f", 0.125, 0.4527, 0.125], ["Co", "16g", 0.125, 0.125, 0.5017]], "relaxed_in": "r²SCAN", "starting_structure": "a calculated one from the Alexandria database"}, "values": {"plasma_frequency_eV": 2.73, "rms_fermi_velocity_1e5_m_per_s": 1.92, "resistivity_times_mean_free_path_1e-16_ohm_m2": 14.0, "lowest_plasma_frequency_eV": 2.14, "highest_plasma_frequency_eV": 3.18, "resistivity_times_mean_free_path_along_best_axis_1e-16_ohm_m2": 10.9, "resistivity_times_mean_free_path_along_worst_axis_1e-16_ohm_m2": 20.8}, "ground_state": {"method": "r²SCAN", "program": "dft", "energy_above_hull_meV_per_atom": 132, "magnetic_order": "none"}, "notes_on_the_results": {"notes": ["The plasma frequency is 3.18 eV along b, 2.78 along a and 2.14 along c, with a root mean square of 2.73. On their own k-mesh, these sums have 1.14 states per eV and atom at the Fermi level.", "The resistivity times λ is 10.9 × 10⁻¹⁶ Ω m² along b, 13.5 along a and 20.8 along c, with a harmonic mean of 14.0."]}, "run_times": {"this_property": ["r²SCAN single point with band energies, 13 runs (12 atoms, 256 k-points): from 12 s (bands at 207 k-points) to 76 s (bands at 560 k-points) on 16 vCPUs (Intel Xeon), summing to 8.1 min.", "BoltzTraP2, band interpolation and Boltzmann transport, 4 runs (12 atoms, 10 bands): from 8 s (88 irreducible k-points) to 19 s (1,409 irreducible k-points) on 4 vCPUs (Intel Xeon), summing to 44 s.", "BoltzTraP2, band interpolation and Boltzmann transport (12 atoms, 10 bands, 3,780 irreducible k-points): 47 s on 32 vCPUs (Intel Xeon).", "Together these used 2.6 vCPU-hours."]}}